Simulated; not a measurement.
{"formula": "KInSe2", "space_group": "C2/c", "property": "relaxed structure and ground state", "method": {"name": "r²SCAN0", "program": "dft", "in_general": "The crystal is relaxed with density functional theory in a plane-wave PAW code, using r²SCAN0, a hybrid of r²SCAN with a quarter of exact exchange, with spin. DFT starts from a learned potential's guess (PET-MAD or PET-OMat) where that lies near the starting structure, and from the starting structure too where the guess goes far. A few collinear magnetic orders are tried wherever a moment survives, and the relaxation keeps the starting symmetry unless such an order lowers it. All this is at 0 K, for perfectly ordered crystals, without zero-point energy, spin–orbit coupling, a Hubbard U or long-range dispersion forces. Here r²SCAN relaxes each crystal first and searches its magnetic orders. r²SCAN0 then relaxes it again on a coarser k-mesh, and its energy is corrected to the usual mesh by the change that r²SCAN shows between the two. In HSE06, where we tested it, that leaves an error of about 2 meV per atom in an insulator, and up to 20 in a metal. Where both functionals give a crystal no moments and a gap of over 0.15 eV, and r²SCAN shows that the coarser mesh displaces its structure, that is corrected in the same way.", "caveats": ["Here k is in the reciprocal axes of the conventional cell. r²SCAN0 is meant for wide gaps. In our tests, those that it put under 5 eV were 0.8 eV too wide on average."]}, "structure": {"cell": {"a": 11.501, "b": 11.502, "c": 15.625, "beta": 99.71}, "sites": [["K", "8f", 0.0236, 0.1761, 0.3853], ["K", "8f", 0.2279, 0.4237, 0.1199], ["In", "8f", 0.1003, 0.1921, 0.6538], ["In", "8f", 0.1472, 0.4403, 0.8419], ["Se", "4e", 0, 0.4216, 0.25], ["Se", "4e", 0, 0.9443, 0.25], ["Se", "8f", 0.0587, 0.3073, 0.9463], ["Se", "8f", 0.1975, 0.0575, 0.5546], ["Se", "8f", 0.2401, 0.1804, 0.2571]], "relaxed_in": "r²SCAN0", "starting_structure": "a measured one from the Crystallography Open Database", "before_relaxation": {"space_group": "C2/c", "cell": {"a": 11.414, "b": 11.41, "c": 15.586, "beta": 100.6}, "sites": [["K", "8f", 0.0329, 0.1867, 0.3866], ["K", "8f", 0.2174, 0.4385, 0.1175], ["In", "8f", 0.1005, 0.1884, 0.656], ["In", "8f", 0.1477, 0.4368, 0.8438], ["Se", "4e", 0, 0.425, 0.25], ["Se", "4e", 0, 0.9499, 0.25], ["Se", "8f", 0.0493, 0.3126, 0.9466], ["Se", "8f", 0.2007, 0.0619, 0.5547], ["Se", "8f", 0.2372, 0.1881, 0.2497]]}}, "values": {"volume_Å3_per_atom": 31.83, "density_g_per_cm3": 4.07, "formation_energy_eV_per_atom": -1.192, "band_gap_eV": 3.51, "least_direct_gap_eV": 3.51, "magnetic_order": "none"}, "measured": ["Measured at an unlisted temperature: a = 11.414 Å, b = 11.410 Å, c = 15.586 Å and β = 100.60° (Hua Hsueh Hsueh Pao 58, 1005, 2000; COD 1526917). The relaxed volume is 2.1% larger. In the measured cell, the relaxed fractional coordinates put every atom within 0.21 Å of its measured place."], "notes_on_the_results": {"notes": ["Relaxed KInSe₂: space group C2/c, 32 atoms in the primitive cell, 31.83 Å³ per atom, 4.07 g/cm³", "Neighbours: K1 has 7 Se at 3.31 to 3.92 Å [1 more Se at 4.42 Å]. K2 has 7 Se at 3.34 to 3.87 Å [1 more Se at 4.51 Å]. In1 and In2 have 4 Se at 2.57 to 2.58 Å [InSe₄ tetrahedron, angles 103 to 115°]. Se1, Se2 and Se5 have 2 In at 2.57 to 2.58 Å (104 to 105° apart) and 4 K at 3.39 to 3.58 Å. Se3 and Se4 have 2 In at 2.57 to 2.58 Å (104 to 105° apart) and 3 K (2 at 3.31 to 3.37 and 1 at 3.87 to 3.92 Å). The shortest K–In distance is 3.98 Å.", "Formation energy: −1.192 eV per atom, from bcc K (space group Im-3m), tetragonal In (space group I4/mmm) and trigonal Se (space group P3_121).", "Magnetism: no moments.", "r²SCAN had relaxed the crystal to 32.16 Å³ per atom.", "Band gap (r²SCAN0): 3.51 eV, direct, at Γ. The valence bands are as high at a point near k = (0.16, 0.17, 0.04), to within 0.01 eV. On this structure r²SCAN's gap is 2.13 eV, and direct. Here k is in the reciprocal axes of the conventional cell. r²SCAN0 is meant for wide gaps. In our tests, those that it put under 5 eV were 0.8 eV too wide on average."]}, "run_times": {"this_calculation": ["The learned potential PET-MAD, first guess at the structure, which DFT may not use (32 atoms): 15 s on 4 vCPUs (AMD EPYC).", "r²SCAN single point, 3 runs (32 atoms): from 25 s (48 k-points) to 33 s (12 k-points, spin-polarised) on 16 vCPUs, summing to 84 s.", "r²SCAN single point (32 atoms, 9 k-points): 15 s on 4 vCPUs (AMD EPYC).", "r²SCAN relaxation (32 atoms, 12 k-points, 8 steps): 19 s on 16 vCPUs (AMD EPYC).", "r²SCAN0 relaxation (32 atoms, 9 k-points, 6 steps): 2.2 min on 32 vCPUs (AMD EPYC).", "r²SCAN single point with band energies, 3 runs (32 atoms, 12 k-points): from 16 s (bands at 15 k-points) to 33 s (bands at 37 k-points) on 16 vCPUs (AMD EPYC), summing to 66 s.", "r²SCAN0 single point with band energies (32 atoms, 9 k-points, bands at 1 k-point): 41 s on 32 vCPUs (AMD EPYC).", "Together these used 2.3 vCPU-hours."]}}